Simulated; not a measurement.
{"step": "TiCpCl2* → TiCpCl* + Cl*", "abbreviations": {"Cp": "cyclopentadienyl, C5H5"}, "face": "γ-TiAl(110)", "about": "Part of a network of reactions for the thermal atomic layer deposition of TiAl on itself. The slab was cut from the crystal at rev-vdW-DF2's lattice (a = 2.808, c = 4.064 Å), and is 8.4 Å thick, with its lowest 57% of atoms held and Al outermost. Its indices are those of the usual four-atom cell, whose a is √2 times that one. In rev-vdW-DF2 it had the lowest surface energy, by only 1 to 3%, of 8 endings of 5 low-index faces that aren't polar, each in its smallest cell, at chemical potentials midway between those of the film's equilibria with its two neighbouring solids. In rev-vdW-DF2's tests of this slab with Cl, CO and an adatom, a finer k-mesh than the energies' moved an energy of adsorption by up to 0.02 eV (1.3%), a wider cell (where the site was the same) by 0.02 eV (1.4%), and more held layers by 0.09 eV (6.0%), where the percentages are of those energies' mean size. The film is taken to be this form of the crystal, though it may grow in another, or be amorphous. The clean slab has no moment in rev-vdW-DF2, but r²SCAN+rVV10 has a magnetic state that is 5 meV an atom lower, which isn't used.", "method": "Plane-wave PAW DFT in our DFT code. rev-vdW-DF2 made the structures and vibrations, from starts that learned potentials proposed, and r²SCAN+rVV10, optB88-vdW and RPBE are single points on those structures. optB88-vdW is close kin to rev-vdW-DF2, so their agreement shows little, and RPBE has no dispersion, so it binds large fragments too weakly. A star marks what is adsorbed. Each fragment is alone in its cell on a clean face, where a film that grows is crowded and rough. Energies are electronic, with no zero-point energy unless they say so. The slab is Al48Ti36, with its lowest 48 atoms held, in a cell of 1.37 nm² by 25 Å, with a dipole correction. Its k-mesh is 2×2 shifted for structures and 3×3 for energies, which are extrapolated from a Gaussian smearing of 0.2 eV. Each energy had a search for lower electronic states. rev-vdW-DF2's also tested for a magnet, and the other methods have spin only where it found one. Wavenumbers are with the slab held still, so by the reduced mass the stretch of a bond to one of its atoms is too low, by up to about half where that atom is much the lighter. Reactants and products are each at their lowest found, and apart, from runs that aren't among those timed here. Atoms count as bonded within 1.22 times the sum of their covalent radii plus 0.1 Å, and hollows of different stacking aren't told apart.", "search": "The learned potential PET-MAD began 18 scans and 40 guesses with the bonds half made, and refined the lowest, which it also tried at 24 other places. Another learned potential climbed from 32 copies of the lowest tops. DFT tried 3 of the lowest paths, and a lower one may exist. Moves between sites and conformers are taken to be faster than the step. One calculator jumped between all these structures, which is the likely cause of any warning on its trajectory's energy.", "known_errors": ["Against 15 barriers of small molecules on Ru, Rh, Ir and NiAl, derived from measurements (three are those of functionals that match molecular beams, one of them RPBE), the mean absolute error was 0.41 eV (46% of the mean size) in rev-vdW-DF2, 0.50 (55%) in r²SCAN+rVV10, 0.35 (39%) in optB88-vdW and 0.16 (18%) in RPBE. On average rev-vdW-DF2 put the 7 from the gas 0.56 eV (77%) too low, the 5 splittings on the surface 0.29 eV (31%) too low and the 3 recombinations 0.28 eV (22%) too high. In rev-vdW-DF2, 29 differences between them of over 0.2 eV (0.87 on average) were 58% off, and 86% had the right sign. So rev-vdW-DF2 missed our pass mark (0.2 eV and 25%, with differences under 50% off and 85% right in sign). RPBE met it. Trends between faces are barely tested. No measured case had a halogen, a precursor or a large ligand, or was on Mo or a silicide.", "In all 26 whole reactions that were checked against tabulated enthalpies (of metal halides, carbonyls and RuO₄), all four methods put the way from the gaseous precursor to the film too far uphill, by a mean 1.6 to 1.9 eV a molecule (47% to 57% of the mean size). Their spread doesn't show this error, and how it's shared among the steps is unknown.", "A random 162 steps were searched again on PET-MAD alone, about three times as hard and from another seed. In rev-vdW-DF2 its top was over 0.1 eV lower (about 14% of a typical barrier) in 24, and that much higher in 11. Only 10 of the lower ones were converged saddles that lead to the products, and those were at most 0.5 eV lower.", "As a test of the program alone, VASP made r²SCAN+rVV10 single points on the same structures for 1099 steps of smaller fragments without spin. Its barriers differed from our DFT code's by a mean 0.004 eV (0.6% of their mean size), and by at most 0.03."], "outcome": "The top is a saddle that was converged on DFT's forces, with a negative curvature along its mode. DFT relaxations from its two sides gave the structures before and after it. Those could stop at 0.05 eV/Å, so either may be a shelf and no true minimum.", "top_above_the_reactants_eV": {"rev-vdW-DF2": 0.31, "r²SCAN+rVV10": 0.34, "optB88-vdW": 0.31, "RPBE": 0.27, "range": "0.07 eV, 23% of their mean size (0.03 eV without RPBE)"}, "reaction_energy_eV": {"rev-vdW-DF2": 0.2, "r²SCAN+rVV10": 0.21, "optB88-vdW": 0.22, "RPBE": 0.11, "range": "0.11 eV, 59% of their mean size (0.02 eV without RPBE)", "signs": "agree"}, "rates": {"about": "By transition-state theory, at kT/h over the highest in free energy of the top and the two sides, with no tunnelling, diffusion or count of equivalent paths. Where two fragments meet, a constant is per site, and is to be multiplied by both coverages. The adsorbate's atoms vibrate harmonically on a rigid slab, with imaginary modes and those under 50 cm⁻¹ raised to that, which understates the entropy of what is loosely bound.", "°C": [200, 300, 400], "forward": {"rev-vdW-DF2_zero_point_change_to_the_top_eV": -0.02, "rev-vdW-DF2_prefactor_over_the_top_at_300_°C_per_s": "7.0e+12", "log10_rate_constant_per_s": {"rev-vdW-DF2": [9.8, 10.4, 10.7], "r²SCAN+rVV10": [9.4, 10.0, 10.5], "optB88-vdW": [9.8, 10.4, 10.7], "RPBE": [10.2, 10.7, 11.0], "range": [0.8, 0.7, 0.5], "range_without_RPBE": [0.4, 0.4, 0.2]}}, "backward": {"rev-vdW-DF2_zero_point_change_to_the_top_eV": 0.0, "rev-vdW-DF2_prefactor_over_the_top_at_300_°C_per_s": "2.2e+12", "log10_rate_constant_per_s": {"rev-vdW-DF2": [11.1, 11.3, 11.5], "r²SCAN+rVV10": [10.8, 11.1, 11.3], "optB88-vdW": [11.3, 11.5, 11.6], "RPBE": [10.6, 10.9, 11.1], "range": [0.7, 0.6, 0.5], "range_without_RPBE": [0.5, 0.4, 0.3]}}}, "in_rev-vdW-DF2": {"apart": {"TiCpCl2*": "Ti to 4 Al and 1 Ti; Cl to 1 Al (×2)", "TiCpCl*": "Ti to 4 Al and 1 Ti; C to 1 Al; Cl to 1 Al", "Cl*": "Cl to 2 Al"}, "along_the_path": {"before": {"eV_against_the_top_on_the_structures_mesh": -0.3, "parting_Ti1–Cl13_Å": 2.53, "bonded": "Ti to 4 Al and 1 Ti; Cl to 1 Al (×2)"}, "top": {"eV_against_the_top_on_the_structures_mesh": 0.0, "parting_Ti1–Cl13_Å": 3.2, "bonded": "Ti to 4 Al and 1 Ti; Cl to 1 Al; Cl to 2 Al"}, "after": {"eV_against_the_top_on_the_structures_mesh": -0.05, "parting_Ti1–Cl13_Å": 3.85, "bonded": "Ti to 4 Al and 1 Ti; Cl to 1 Al; Cl to 2 Al"}}, "at_the_top": {"bonds_to_the_slab_Å": {"Ti1–Ti(s)": [2.86], "Ti1–Al(s)": [2.92, 2.93, 2.97, 2.98], "Cl12–Al(s)": [2.31], "Cl13–Al(s)": [2.39, 2.61]}, "own_bonds_Å": {"Ti1–C2": 2.37, "Ti1–C4": 2.41, "C2–C4": 1.41, "Ti1–C6": 2.42, "C4–C6": 1.43, "Ti1–C8": 2.4, "C6–C8": 1.42, "Ti1–C10": 2.37, "C2–C10": 1.43, "C8–C10": 1.41, "Ti1–Cl12": 2.49}, "bader_charge_e": -0.95, "bader_charges_e": {"Ti1": 1.2, "C2": -0.14, "C4": -0.14, "C6": -0.24, "C8": -0.13, "C10": -0.12, "Cl12": -0.8, "Cl13": -0.85}, "work_function_eV": {"clean": 4.29, "with_it": 4.12}, "d_band_centre_of_the_bonded_atoms_when_clean_eV": 1.13, "moment_of_the_cell_μB": 0.87, "largest_move_of_a_slab_atom_Å": 0.13, "wavenumbers_cm-1": "87i 42 62 65 75 93 111 138 162 195 202 254 291 311 343 582 587 782 797 807 825 830 883 892 994 1005 1050 1055 1118 1243 1353 1359 1414 1428 3061 3121 3138 3148 3159", "structure_Å": "Ti1 0.00 0.00 1.60; C2 0.59 -1.36 3.45; H3 1.65 -1.56 3.63; C4 -0.28 -2.15 2.67; H5 -0.03 -3.06 2.14; C6 -1.56 -1.51 2.66; H7 -2.49 -1.95 2.30; C8 -1.47 -0.34 3.47; H9 -2.28 0.36 3.66; C10 -0.15 -0.25 3.95; H11 0.25 0.55 4.57; Cl12 1.79 1.54 2.39; Cl13 -1.71 2.67 2.06; Ti(s) 0.05 0.06 -1.26; Al(s) 2.10 -1.34 0.05; Al(s) -2.07 -1.30 0.00; Al(s) 2.12 1.47 0.11; Al(s) -2.10 1.42 0.05; Al(s) -2.01 4.29 0.04"}}, "doubts": ["Some of these results are doubtful; see the notes after them."], "notes_on_the_results": {"doubts": ["TiCpCl2* has a moment, but r²SCAN+rVV10 would make the whole slab a magnet. So that method ran without spin, and its energy includes rev-vdW-DF2's change with spin, of -0.02 eV.", "TiCpCl2* has a moment in RPBE that differs from rev-vdW-DF2's by over 2 μB, so that energy may include the slab's own magnetism.", "TiCpCl* has a moment, but r²SCAN+rVV10 would make the whole slab a magnet. So that method ran without spin, and its energy includes rev-vdW-DF2's change with spin, of -0.00 eV.", "TiCpCl* has a moment in RPBE that differs from rev-vdW-DF2's by over 2 μB, so that energy may include the slab's own magnetism.", "The top has a moment, but r²SCAN+rVV10 would make the whole slab a magnet. So that method ran without spin, and its energy includes rev-vdW-DF2's change with spin, of -0.06 eV.", "The top has a moment in RPBE that differs from rev-vdW-DF2's by over 2 μB, so that energy may include the slab's own magnetism."]}, "run_times": ["a search for a fragment's poses with the learned potential PET-MAD (97 atoms): 1,211 s on 16 vCPUs (AMD EPYC).", "a search for a step's saddles with the learned potential PET-MAD (97 atoms): 903 s on 16 vCPUs (Intel Xeon).", "rev-vdW-DF2 search for a saddle and its ends in our DFT code, with the learned potential PET-MAD choosing the steps, 2 runs (97 atoms): 514 to 3,107 s each on 16 vCPUs (AMD EPYC).", "rev-vdW-DF2 relaxation of a slab in our DFT code (84 atoms): 24 s on 16 vCPUs (AMD EPYC).", "rev-vdW-DF2 single point on a slab in our DFT code, with a search for lower electronic states, 4 runs (84 to 97 atoms): 22 to 347 s each on 16 vCPUs (AMD EPYC, Intel Xeon).", "r²SCAN+rVV10 single point on a slab in our DFT code, with a search for lower electronic states, 2 runs (84 to 97 atoms): 85 to 343 s each on 16 vCPUs (AMD EPYC, Intel Xeon).", "optB88-vdW single point on a slab in our DFT code, with a search for lower electronic states, 2 runs (84 to 97 atoms): 35 to 551 s each on 16 vCPUs (AMD EPYC, Intel Xeon).", "RPBE single point on a slab in our DFT code, with a search for lower electronic states, 2 runs (84 to 97 atoms): 26 to 354 s each on 16 vCPUs (AMD EPYC).", "searches for saddles and their ends with a learned potential, and not DFT (97 atoms): 24 s on one shared H100.", "rev-vdW-DF2 force constants of an adsorbate by finite differences in our DFT code, 3 runs (97 atoms): 846 to 1,480 s each on 16 vCPUs (AMD EPYC, Intel Xeon)."]}